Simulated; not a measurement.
{"formula": "CaInF5", "space_group": "C2/c", "property": "point defect", "of": {"defect": "Ca on In's site"}, "method": {"name": "HSE06 supercell at one k-point, with the atoms held where r²SCAN left them after a search in PBEsol, and corrected for its size", "program": "VASP 6.6.1, with our DFT code for the band gap and the permittivities, and pydefect 0.10.1 for the correction", "known_error": "This sort of defect wasn't checked systematically, but donors' levels deeper than 0.1 eV were 0.3 eV from measured ones on average, and anion vacancies' 0.5 eV; it binds localised holes less deeply than our study in r²SCAN, by up to 2 eV in the widest gaps."}, "notes": ["Charges from +3 to −1 were calculated, in a supercell of 70 atoms whose images lie 10.4 Å apart. There, at one mean-value k-point, away from Γ, VASP relaxed 15 defect structures with PBEsol, and then, with r²SCAN, the best at each charge that the defect held. A relaxation stops, often at its first step in the second functional, once it is predicted to gain under 4 meV more in the first or 8 meV in the second, and that gain is counted. One that runs out of steps may have up to 50 meV left. The size correction (after Kumagai and Oba) uses a static permittivity of 4.7 to 9.2 by axis.", "Only the nearest neighbours are listed, so longer bonds may be left out.", "The remaining notes are on the crystal's structure and ground state.", "The gap of a halide in r²SCAN is typically 25 to 35% too narrow, by our tests."], "caution": "Some of these results are doubtful; see the notes after them.", "structure": {"cell": {"a": 9.325, "b": 6.735, "c": 7.945, "beta": 115.2}, "sites": [["Ca", "4e", 0, 0.4613, 0.25], ["In", "4a", 0, 0, 0], ["F", "4e", 0, 0.1044, 0.25], ["F", "8f", 0.0122, 0.3052, 0.9661], ["F", "8f", 0.2397, 0.025, 0.6255]], "relaxed_in": "r²SCAN", "starting_structure": "a calculated one, made by putting other elements into a structure from the Materials Project or the Crystallography Open Database and relaxing it with the learned potential PET-OMat"}, "values": {"host_band_gap_eV": 7.37, "stable_charges": [0, -1], "further_charges_may_be_stable": true, "transition_levels": [{"charges": "0/-1", "above_valence_band_eV": 1.43, "below_conduction_band_eV": 5.94}]}, "ground_state": {"method": "r²SCAN", "program": "our DFT code", "energy_above_hull_meV_per_atom": 32, "magnetic_order": "none"}, "notes_on_the_results": {"notes": ["VASP then ran HSE06 on two of the defect's structures and on the perfect cell, with the atoms held. Those are the states that were stable in r²SCAN or might become so, and the hybrid hasn't tested any other charge. The valence-band top is the perfect cell's highest level, moved by r²SCAN's step from its k-point to the true top, and the gap of 7.4 eV is HSE06's by our DFT code.", "As the Fermi level rises through the gap, the defect's charge goes from 0 to −1. (0/−1) lies 1.43 eV above the valence-band top and 5.94 eV below the conduction-band bottom. No positive state was found to be stable in the gap (but no starting structure put a second hole into the first one's distortion).", "Counting from the valence-band top, the study from r²SCAN's energies, in the same gap, has (0/−1) at 3.30 eV. That study's energy at a charge of 0 isn't plain r²SCAN's, whose self-interaction tends to spread a carrier. The trapped hole's energy is taken from its orbital, as calculated in the same structure without that carrier.", "At a charge of −1, it has 6 F at 2.16 to 2.24 Å, where In had 6 F at 2.03 to 2.11 Å. At a charge of 0, with one unpaired electron and 77% of the atoms' spin on one F, it has 6 F at 2.08 to 2.48 Å, where In had 6 F at 2.03 to 2.11 Å, and lies 0.4 Å off the site.", "With self-interaction taken out, the study in r²SCAN traps a hole 3.30 eV from the valence-band top, at a charge of 0. Methods can differ by half an eV or more on such a carrier, even on one structure.", "HSE06 often makes so wide a gap too narrow, by a few tenths of an eV or, in the widest, by over 2 eV, so levels may lie further from one edge or both than is given, and one just inside the true gap may be missed.", "Another form of this crystal is 1 meV per atom lower, so this one may be unstable to a distortion that this supercell can't hold."]}, "run_times": {"this_property": ["Our DFT code, r²SCAN single point (14 atoms, 48 k-points): 11 s on 4 vCPUs (Intel Xeon).", "Our DFT code, HSE06 single point with band energies (14 atoms, 30 k-points, bands at 2 k-points): 34 s on 16 vCPUs (AMD EPYC).", "Our DFT code, r²SCAN single point with band energies (14 atoms, 98 k-points, bands at 4 k-points): 17 s on 4 vCPUs (Intel Xeon).", "Our DFT code, r²SCAN DFPT Γ-point phonons, permittivity and Born charges with their ground state (14 atoms, 48 k-points, further k-points of its own for the field's response): 26 s on 16 vCPUs (AMD EPYC).", "pydefect, finite-size charge corrections, 24 runs: 2 to 4 s each on 4 vCPUs, summing to 54 s.", "Its runs, timed or not, include those on the perfect crystal, and the semilocal search for the defect's structures."]}}